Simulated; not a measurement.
{"formula": "ZnP2O6", "space_group": "C2/c", "property": "point defect", "of": {"defect": "Zn vacancy"}, "method": {"name": "HSE06 supercell at one k-point, with the atoms held where r²SCAN left them after a search in PBEsol, and corrected for its size", "program": "VASP 6.6.1, with our DFT code for the band gap and the permittivities, and pydefect 0.10.1 for the correction", "known_error": "This sort of defect wasn't checked systematically, but donors' levels deeper than 0.1 eV were 0.3 eV from measured ones on average, and anion vacancies' 0.5 eV; it binds localised holes less deeply than our study in r²SCAN, by up to 2 eV in the widest gaps."}, "notes": ["Charges from +4 to −2 were calculated, in a supercell of 72 atoms whose images lie 9.8 Å apart. There, at one mean-value k-point, away from Γ, VASP relaxed 47 defect structures with PBEsol, and then, with r²SCAN, the best at each charge that the defect held. A relaxation stops, often at its first step in the second functional, once it is predicted to gain under 4 meV more in the first or 8 meV in the second, and that gain is counted. One that runs out of steps may have up to 50 meV left. The size correction (after Kumagai and Oba) uses a static permittivity of 5.6 to 7.5 by axis.", "Only the nearest neighbours are listed, so longer bonds may be left out.", "The remaining notes are on the crystal's structure and ground state.", "The gap in r²SCAN is typically 20 to 30% too narrow, by our tests."], "caution": "Some of these results are doubtful; see the notes after them.", "structure": {"cell": {"a": 9.752, "b": 8.874, "c": 4.982, "beta": 108.44}, "sites": [["Zn", "4e", 0, 0.117, 0.25], ["P", "8f", 0.2132, 0.4101, 0.241], ["O", "8f", 0.125, 0.0734, 0.6578], ["O", "8f", 0.148, 0.494, 0.4584], ["O", "8f", 0.1495, 0.2571, 0.191]], "relaxed_in": "r²SCAN", "starting_structure": "a measured one from the Crystallography Open Database"}, "values": {"host_band_gap_eV": 7.08, "stable_charges": [2, 0, -2], "further_charges_may_be_stable": true, "transition_levels": [{"charges": "+2/0", "above_valence_band_eV": 1.3, "below_conduction_band_eV": 5.78}, {"charges": "0/-2", "above_valence_band_eV": 1.76, "below_conduction_band_eV": 5.32}]}, "ground_state": {"method": "r²SCAN", "program": "our DFT code", "energy_above_hull_meV_per_atom": 0, "magnetic_order": "none"}, "notes_on_the_results": {"notes": ["VASP then ran HSE06 on four of the defect's structures and on the perfect cell, with the atoms held. Those are the states that were stable in r²SCAN or might become so. The valence-band top is the perfect cell's highest level, moved by r²SCAN's step from its k-point to the true top, and the gap of 7.1 eV is HSE06's by our DFT code.", "A hybrid can put a charge's structures and spins in another order than r²SCAN does, and tends to favour bonds between anions. So any other one that r²SCAN had relaxed was to be repeated too, if by r²SCAN's differences of energy it would come within 0.2 eV of being stable in HSE06, within 0.5 eV at a charge that HSE06 hadn't yet run, or within 0.8 eV where it has more such bonds than r²SCAN's choice. That doesn't hold for the spread form of a carrier whose trapped form HSE06 had run. That added two runs, at a charge of 0. By those, the charge of 0 comes out stable too. One further state at a charge of +3 was left out, since r²SCAN holds its carriers only loosely. It may be stable all the same.", "As the Fermi level rises through the gap, the defect's charge goes from +2 to 0, then −2. (+2/0) lies 1.30 eV above the valence-band top and 5.78 eV below the conduction-band bottom. It takes more than one electron at once (negative U), and there the charge +1 lies 0.58 eV higher. (0/−2) lies 1.76 eV above the valence-band top and 5.32 eV below the conduction-band bottom. It takes more than one electron at once, but there the charge −1 lies 0.09 eV higher, so near that a negative U isn't shown.", "Counting from the valence-band top, the study from r²SCAN's energies, in the same gap, has (+2/−1) unsettled at 1.05 eV; (−1/−2) at 2.57 eV. That study's energy at a charge of −1 isn't plain r²SCAN's, whose self-interaction tends to spread a carrier. The trapped hole's energy is taken from its orbital, as calculated in the same structure without that carrier. Not all of that study's levels are settled.", "At a charge of −2, its 6 nearest O (at first 2.01 to 2.22 Å away) move about 0.1 Å outwards. At a charge of 0, one O atom nearby moves 1.0 Å, and then has 1 O at 1.48 Å and 1 P at 1.63 Å, while 3 other O atoms move 0.7 to 1.0 Å. At a charge of +2, one O atom nearby moves 4.0 Å, into the empty site, and then has 2 O at 1.46 Å.", "At a charge of +2, HSE06 leaves a force of 1.3 eV/Å, net of any in the perfect cell, on an atom, so that state might gain up to some tenths of an eV by relaxing. With self-interaction taken out, the study in r²SCAN traps a hole 2.57 eV from the valence-band top, at a charge of −1. Methods can differ by half an eV or more on such a carrier, even on one structure.", "At a charge of 0 at least one starting structure didn't settle, or rearranged the whole cell, and is left out. At a charge of 0 or above, the vacancy's holes can bond the anions around it in many ways. So further starting structures brought those anions together, or moved one towards the empty site. The most promising new structures, if any, were also relaxed in r²SCAN, and count where it finds them clearly lower. A still lower one isn't ruled out.", "HSE06 often makes so wide a gap too narrow, by a few tenths of an eV or, in the widest, by over 2 eV, so levels may lie further from one edge or both than is given, and one just inside the true gap may be missed."]}, "run_times": {"this_property": ["Our DFT code, r²SCAN single point (18 atoms, 48 k-points): 9 s on 4 vCPUs (AMD EPYC).", "Our DFT code, HSE06 single point with band energies (18 atoms, 30 k-points, bands at 3 k-points): 57 s on 16 vCPUs (AMD EPYC).", "Our DFT code, r²SCAN single point with band energies (18 atoms, 90 k-points, bands at 4 k-points): 16 s on 4 vCPUs (AMD EPYC).", "Our DFT code, r²SCAN DFPT Γ-point phonons, permittivity and Born charges with their ground state (18 atoms, 48 k-points, further k-points of its own for the field's response): 29 s on 16 vCPUs (AMD EPYC).", "pydefect, finite-size charge corrections, 53 runs: 2 to 4 s each on 4 vCPUs, summing to 2.4 min.", "Its runs, timed or not, include those on the perfect crystal, and the semilocal search for the defect's structures."]}}